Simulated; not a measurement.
{"formula": "BaEu2PdO5", "space_group": "P4/mbm", "property": "magnetic ground state among collinear orders", "method": {"name": "r²SCAN", "program": "dft", "known_error": "On compounds whose moments are Eu's in our tests, it told rightly whether a magnet has a net moment or is an antiferromagnet in 40 of 65, gave a net moment to 25 of the 51 antiferromagnets, and gave moments to all 6 that have no magnetic order. Its competing phases and elements may have used one too. Put on one zero, their energies agreed within 0.13 meV per atom in nine of ten, but about one magnetic run in fifty ended in another state."}, "notes": ["The moments are spins alone, and a site's is that within a sphere whose radius is about 0.4 of its atom's shortest bond.", "A label such as O1 counts that element's sites, in the structure's order.", "r²SCAN puts Eu's filled 4f levels too high, which narrows the gap of a compound of divalent Eu or closes it, and its volume can be 5% too small. It also binds trivalent Eu too weakly, by about 0.6 eV for each Eu atom beyond its usual error, in our test against measurement.", "Beside the open 4f shell of trivalent Ce, Eu or Yb, the gap in r²SCAN usually opens at the 4f levels, and was 4 to 8 times too narrow in our tests on five oxides."], "caution": "Some of these results are doubtful; see the notes after them.", "structure": {"cell": {"a": 6.651, "c": 5.909}, "sites": [["Ba", "2a", 0, 0, 0], ["Eu", "4h", 0.1752, 0.6752, 0.5], ["Pd", "2d", 0, 0.5, 0], ["O", "2b", 0, 0, 0.5], ["O", "8k", 0.358, 0.858, 0.25]], "relaxed_in": "r²SCAN", "starting_structure": "a measured one from the Crystallography Open Database"}, "values": {"magnetic_order": "ferromagnetic", "kind_of_order_is_decided_in_this_method": false, "net_moment_μB_per_formula_unit": 12.0, "magnetisation_T": 1.07, "site_moments_μB": {"Eu": 6.01, "Pd": -0.06, "O1": -0.16, "O2": -0.06}, "list_of_orders_from_another_structure_or_filling": [{"order": "spins opposed in all of the Eu–Eu pairs at 3.31 Å, all at 4.91 Å and all at 5.90 Å", "energy_meV_per_magnetic_atom": -9.7}, {"order": "spins opposed in all of the Eu–Eu pairs at 3.31 Å, none at 4.91 Å and all at 5.90 Å", "energy_meV_per_magnetic_atom": -6.0}, {"order": "spins opposed in all of the Eu–Eu pairs at 3.31 Å, all at 4.91 Å and none at 5.90 Å", "energy_meV_per_magnetic_atom": -5.6}, {"order": "spins opposed in all of the Eu–Eu pairs at 3.31 Å, none at 4.91 Å and none at 5.90 Å", "energy_meV_per_magnetic_atom": -4.2}, {"order": "parallel spins", "energy_meV_per_magnetic_atom": 0}]}, "ground_state": {"method": "r²SCAN", "program": "dft", "energy_above_hull_meV_per_atom": 0}, "notes_on_the_results": {"notes": ["By their coarse meshes of k-points, the list's energies can be several meV off.", "The runs in the list of orders had another structure, spin state or filling of the orbitals than the ground state, so their energies don't measure the coupling of its spins.", "Its Eu has a moment of about 6 μB, which marks it as trivalent, or nearly so. The real trivalent ion has no moment in its ground state, since its orbital moment, which is left out here, cancels its spin. r²SCAN also puts its one empty majority-spin 4f level at or just above the Fermi level, which closes any real gap or makes it far too narrow.", "The magnetic order is undecided, since an order that lay near or below parallel spins in rougher runs has no final run on this structure. The values are for the lowest that has one. The pairs that O bridges at over 140° are Eu–O–Eu at 4.91 Å (180°).", "This is the lowest state found from 11 collinear starts. The list's distances and energies, per Eu, are from rougher runs with fewer k-points, on the structure to which parallel spins first relaxed. With the two compared states relaxed and with the full k-points, the best other state (spins opposed in half of the pairs at 3.31 Å, half at 4.91 Å and none at 5.90 Å) lies 11.2 meV per Eu higher. The list leaves out further states, from +12.8 up.", "Parallel spins gain 24 meV per Eu by a distortion that changes the crystal's symmetry, to which an opposed order led. Much of that gain may come from another filling of the f orbitals, and not from the atoms' moves.", "A distortion to a lower symmetry shifts atoms by up to 0.03 Å, which is averaged out in the structure that is given. Before that averaging, Eu has 8 O at 2.27 to 2.61 Å.", "Another order, which lay 9.7 meV per Eu below parallel spins in the rougher runs, has no final run on this state's structure. So their lead may be smaller."]}}